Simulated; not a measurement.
{"material": "amorphous Al₇₂Si₁₈Ca₁₀ oxide", "nominal_atomic_percent": {"Al": 28.35, "Ca": 3.94, "O": 60.63, "Si": 7.09}, "how_its_cells_were_made": "The learned potential PET-MAD-S 1.6 cooled 6 melts of about 99 atoms (starting temperature 3100 to 3500 K) at 68 to 76 K/ps, with its pressure corrected to DFT's, to 45% of their starting temperature, and then to 300 K in a few ps. VASP, in r²SCAN+rVV10 without spin, then relaxed each glass's atoms and volume at 0 K. Springs kept the hot anions from pairing. So fast a quench leaves more disorder than a real glass has, and the composition may really crystallise or unmix.", "cells": 6, "density": {"method": "The volume that VASP's r²SCAN+rVV10 gave after the learned potential's quench.", "known_error": "It was 4% from the measured density (root mean square) in 45 oxide glasses and dense films.", "g_per_cm3": 2.96}, "thermal_conductivity": {"method": "Calculated by the harmonic theory of Allen and Feldman, in r²SCAN+rVV10 without spin, by our plane-wave PAW DFT code. That relaxed each cell's atoms again at its volume, to 0.003 eV/Å, and found its force constants by perturbation theory, at 500 eV and Γ. They were interpolated to 4×4×4 wavevectors, with the long-ranged forces of the Born charges. A mode's diffusivity sums its couplings to the others by the heat flux, and we gave that sum's delta function a Gaussian's standard deviation of 1.5 meV, which is four spacings of the lower half of the modes. The modes have Bose–Einstein statistics, and the structure is frozen at every temperature. Anharmonicity, the long free paths of sound waves, any electrons' heat and a film's interfaces are left out.", "known_error": "It usually reads low, and it failed its check on films. For about 55 bulk oxide glasses at room temperature, it gave a median 0.8 of the measured value, and 0.65 to 1.1 for eight in ten. About a quarter of those were measured as diffusivities, which we multiplied by our own heat capacities. For 19 oxide and nitride films the median was 0.8 too, but that range was 0.5 to 1.6, and it predicted the changes between one laboratory's films no better than assuming none. In–Zn and In–Ga–Zn oxides read 0.45 to 0.75, and no oxide of Hf or Zr could be checked. Other temperatures are nearly unchecked, and the cold values can be much lower still, as Si₃N₄'s was at 100 K.", "numerical_tests": "In tests on three to fourteen oxide cells each, other k-points, a higher cutoff or HSE06 moved the value at 300 K by under 2%. Twice the atoms moved Al₂O₃'s by 2%, and SiO₂'s by −1 ± 8%. VASP's force constants, with our own sum, agreed within 3% in two cells.", "cautions": ["Some of these results are doubtful; see the notes after them."], "at_300_k_w_per_m_k": 1.23, "its_standard_error_over_the_cells": 0.01, "by_cell_at_300_k_w_per_m_k": {"1": 1.25, "2": 1.25, "3": 1.28, "4": 1.19, "5": 1.22, "6": 1.21}, "thermal_diffusivity_at_300_k_mm2_per_s": 0.542, "by_temperature_w_per_m_k": {"100 K": 0.511, "150 K": 0.779, "200 K": 0.979, "250 K": 1.13, "300 K": 1.23, "400 K": 1.37, "500 K": 1.45, "600 K": 1.5}, "notes_on_the_results": {"cautions": ["In cell 2, some interpolated modes away from Γ are imaginary, and are left out."]}}, "minimum_thermal_conductivity": {"method": "Cahill and Pohl's formula, for comparison, with the speeds of sound from Voigt's averages of VASP's r²SCAN+rVV10 elastic constants. For those a learned potential proposed how the ions follow a strain.", "known_error": "For about 75 oxides and nitrides, the value at 300 K was a median 1.0 times the measured one, and 0.7 to 1.6 for eight in ten. Such cells' Young's moduli average about a fifth under the measured ones, so the speeds are probably a tenth low.", "longitudinal_and_transverse_speeds_km_per_s": [7.22, 3.98], "at_300_k_w_per_m_k": 1.3, "at_high_temperature_w_per_m_k": 1.6}, "thermodynamics": {"method": "Our harmonic sums over the same r²SCAN+rVV10 modes of our DFT code, at constant volume.", "known_error": "They weren't checked against measurements. They leave out anharmonicity, expansion, the glass transition and the configurational entropy.", "heat_capacity_j_per_g_k": {"100 K": 0.242, "150 K": 0.41, "200 K": 0.554, "250 K": 0.673, "300 K": 0.768, "400 K": 0.901, "500 K": 0.985, "600 K": 1.04}, "vibrational_entropy_at_300_k_j_per_k_and_mole_of_atoms": 14.0, "zero_point_energy_mev_per_atom": 91.3}, "vibrations": {"method": "Our sums over the same harmonic r²SCAN+rVV10 modes and Allen–Feldman diffusivities of our DFT code, with the cells pooled. A participation ratio is 1 where all atoms share a mode's energy equally.", "known_error": "They weren't checked against measurements. In four cells of various glasses, VASP's wavenumbers agreed within about 5 cm⁻¹ (root mean square). So small a cell describes the lowest band poorly, and overstates a localised mode's participation ratio.", "columns": ["per cent of the modes", "their mean diffusivity in mm²/s", "per cent of the conductivity at 300 K", "their mean participation ratio at Γ", "per cent of the infrared intensity at Γ, by the Born charges of every cell"], "by_wavenumber_per_cm": {"0 to 100": [3.3, 1.096, 10.3, 0.28, 0.5], "100 to 200": [12.1, 0.711, 23.6, 0.4, 2.6], "200 to 300": [14.5, 0.616, 22.7, 0.48, 4.3], "300 to 400": [14.3, 0.544, 17.7, 0.49, 8.7], "400 to 500": [12.0, 0.448, 10.6, 0.46, 10.9], "500 to 600": [10.2, 0.405, 6.8, 0.4, 11.8], "600 to 700": [9.5, 0.318, 4.1, 0.35, 14.6], "700 to 800": [7.7, 0.255, 2.2, 0.26, 14.9], "800 to 900": [6.4, 0.189, 1.0, 0.15, 12.5], "900 to 1000": [5.4, 0.174, 0.6, 0.12, 9.7], "1000 to 1100": [3.3, 0.163, 0.3, 0.08, 6.0], "1100 to 1200": [1.2, 0.099, 0.0, 0.04, 3.1], "1200 to 1300": [0.1, 0.056, 0.0, 0.02, 0.4]}}, "dielectric_response": {"method": "Perturbation theory in r²SCAN+rVV10 by our DFT code, on a shifted 2×2×2 mesh, with the ions' part from the harmonic modes at Γ. One soft mode can dominate that part in a cell, so these are medians over every cell.", "known_error": "These weren't themselves checked against measurements. In 356 oxide cells both constants were a median 2% above those of a method in VASP, whose static constant erred by about 25% against measured oxides. That one was 1.6 to 1.8 times too high for five of nine films with much La or Zr, and only 0.4 to 0.6 of the four highest measured constants, those of Nb₂O₅, SrTa₂O₆, LaLuO₃ and a bismuth borate.", "electronic_dielectric_constant": 2.68, "static_dielectric_constant": 8.4, "mean_born_charges_e": {"Al": 2.73, "Ca": 2.39, "O": -1.8, "Si": 3.14}}, "run_times": ["r²SCAN+rVV10 relaxation, perturbation theory with a field and Allen–Feldman sums in our DFT code, 6 runs (99 atoms): 298 to 364 s each on 16 vCPUs (AMD EPYC)."]}